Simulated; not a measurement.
{"formula": "Sc2CoNiAl", "space_group": "Imm2", "property": "magnetic ground state among collinear orders", "method": {"name": "r²SCAN", "program": "dft", "known_error": "On metals of V to Ni other than oxides and halides in our tests, it told rightly whether a magnet has a net moment or is an antiferromagnet in 82 of 96, made strong magnets' net moments 14% too large on average, and gave moments to 13 of 22 that have no magnetic order. Its competing phases and elements may have used one too. Put on one zero, their energies agreed within 0.13 meV per atom in nine of ten, but about one magnetic run in fifty ended in another state."}, "notes": ["r²SCAN puts the magnetic metals Cr, Fe and Co too low in energy beside many of their compounds, so one that has been made can seem unstable, most of all where that element is among its competing phases."], "structure": {"cell": {"a": 4.01, "b": 7.58, "c": 5.202}, "sites": [["Sc", "4d", 0, 0.2966, 0], ["Co", "2a", 0, 0, 0.2767], ["Ni", "2a", 0, 0, 0.7339], ["Al", "2b", 0, 0.5, 0.5076]], "relaxed_in": "r²SCAN", "starting_structure": "a calculated one from the Open Quantum Materials Database"}, "values": {"magnetic_order": "none", "kind_of_order_is_decided_in_this_method": true, "net_moment_μB_per_formula_unit": 0.0}, "ground_state": {"method": "r²SCAN", "program": "dft", "energy_above_hull_meV_per_atom": 32}, "notes_on_the_results": {"notes": ["No lower state came from starting with parallel or opposed spins."]}}